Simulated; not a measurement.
{"formula": "AuSb2As", "space_group": "Pmm2", "property": "electric field gradients and quadrupole couplings", "method": {"name": "r²SCAN", "program": "dft", "known_error": "These runs use's own PAW data, which differ from the ground state's."}, "notes": ["The gradients are for atoms at rest. Vzz is the tensor's principal value of largest size. A coupling is the size of eQVzz/h, for the isotope's tabulated quadrupole moment Q (Stone, IAEA, INDC(NDS)-0833, 2021). A site's number counts its element's sites in the structure's order.", "Spin–orbit coupling is left out, which can move the gradients at and beside Au and Sb. In our tests it moved some heavy elements' by next to nothing, and Bi's in Bi₂Se₃ by over half."], "caution": "Some of these results are doubtful; see the notes after them.", "values": {"sites": {"Au": {"Vzz_1e21_V_per_m2": 6.65, "asymmetry": 0.07, "Vzz_axis": "along a", "isotope": "197Au", "quadrupole_coupling_size_MHz": 87.9, "highest_NQR_line_MHz": 44.0}, "Sb1": {"Vzz_1e21_V_per_m2": -10.4, "asymmetry": 0.73, "isotope": "121Sb", "quadrupole_coupling_size_MHz": 136, "highest_NQR_line_MHz": 37.8}, "Sb2": {"Vzz_1e21_V_per_m2": 12.2, "asymmetry": 0.94, "isotope": "121Sb", "quadrupole_coupling_size_MHz": 160, "highest_NQR_line_MHz": 42.8}, "As": {"Vzz_1e21_V_per_m2": -1.97, "asymmetry": 0.69, "isotope": "75As", "quadrupole_coupling_size_MHz": 14.8, "highest_NQR_line_MHz": 7.96}}}, "structure": {"cell": {"a": 3.942, "b": 5.712, "c": 4.262}, "sites": [["Au", "1a", 0, 0, 0], ["Sb", "1b", 0, 0.5, 0.032], ["Sb", "1c", 0.5, 0, 0.5026], ["As", "1d", 0.5, 0.5, 0.4561]], "relaxed_in": "r²SCAN", "starting_structure": "a calculated one from the Alexandria database"}, "ground_state": {"method": "r²SCAN", "program": "dft", "energy_above_hull_meV_per_atom": 40, "magnetic_order": "none"}, "notes_on_the_results": {"notes": ["By Löwdin's projections in the DFT code, Au's d orbitals hold 9.63 electrons, and dxy + dx²−y² − (dxz + dyz)/2 − dz² is −0.02, with z along the axis of Vzz. These counts move charge from anions to cations, so they compare only between sites with like neighbours, and to about 0.03 electron. A positive imbalance makes Vzz more positive, but uneven p orbitals, which aren't counted, often outweigh it.", "The gradient at Au is less sure than the known error says. Those of linear gold(I) were 11 to 38% too small, and those of square-planar gold(III) up to 1.9 mm/s off, most of all where the measured one is near zero.", "At Sb1, Sb2 and As, a coarser mesh of k-points may change the gradient by up to a quarter, or by 0.04 × 10²¹ V/m² where it is small.", "Where the asymmetry is near 1, Vzz's sign and axis say little."]}, "run_times": {"this_property": ["r²SCAN single point with electric field gradients (4 atoms, 10,080 k-points): 2.3 min on 4 vCPUs (Intel Xeon).", "r²SCAN single point with electric field gradients on a coarser k-mesh as a check (4 atoms, 4,200 k-points): 1.7 min on 4 vCPUs (Intel Xeon).", "r²SCAN single point (4 atoms, 2,112 k-points): 51 s on 4 vCPUs (AMD EPYC).", "Together these used 19 vCPU-minutes."]}}